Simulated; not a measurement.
{"formula": "CsAlTe2", "space_group": "C2/c", "property": "relaxed structure and formation energy", "method": {"name": "r²SCAN+rVV10", "program": "dft"}, "notes": ["A learned potential took the relaxation's first steps, and DFT finished it. No distortion of lower symmetry was looked for, except any that an order of spins or orbitals brings, so the crystal may be unstable against one.", "The values with spin–orbit coupling rest on a further run, with no atom moved. All the others leave it out.", "The hull is built from a list of measured and predicted phases of these elements, in the same method. Most of those were relaxed by a learned potential and then loosely by DFT, which in a few left the potential's cell as it was.", "The formation energy is relative to bcc Cs, fcc Al and trigonal Te.", "The gap in r²SCAN+rVV10 is typically 20 to 30% too narrow, by our tests."], "structure": {"cell": {"a": 8.102, "b": 13.249, "c": 6.54, "beta": 114.32}, "sites": [["Cs", "4e", 0, 0.1356, 0.25], ["Al", "4e", 0, 0.5029, 0.25], ["Te", "8f", 0.1919, 0.3879, 0.1032]], "relaxed_in": "r²SCAN+rVV10", "before_relaxation": {"source": "a calculated one from the Alexandria database", "space_group": "C2/c", "cell": {"a": 8.487, "b": 13.518, "c": 6.616, "beta": 113.5}, "sites": [["Cs", "4e", 0, 0.1358, 0.25], ["Al", "4e", 0, 0.503, 0.25], ["Te", "8f", 0.1871, 0.3914, 0.1014]]}}, "values": {"formation_energy_eV_per_atom": -1.001, "energy_above_hull_meV_per_atom": 0, "cohesive_energy_eV_per_atom": 3.38, "band_gap_eV": 2.38, "gap_is_direct": false, "least_direct_gap_eV": 2.69, "density_g_per_cm3": 4.31, "volume_Å3_per_atom": 39.98, "magnetic_order": "none", "formation_energy_with_spin_orbit_eV_per_atom": -0.993, "band_gap_with_spin_orbit_eV": 2.37, "least_direct_gap_with_spin_orbit_eV": 2.63, "dimensions_of_bonding": 3, "is_polar": false, "nearest_neighbours_Å": {"Al–Te": 2.62, "Cs–Te": 3.94}, "neighbours": {"Cs": "8 Te at 3.94 to 4.05 Å", "Al": "4 Te (2 at 2.62 and 2 at 2.63 Å) [AlTe₄ tetrahedron, angles 103 to 115°]", "Te": "2 Al at 2.62 and 2.63 Å (77° apart) and 4 Cs at 3.94 to 4.05 Å"}, "shortest_distances_of_other_pairs_Å": {"Al–Al": 3.27}, "lowest_mixture_of_other_formulas": [{"formula": "Cs3AlTe3", "space_group": "P2_1/c", "share_of_atoms": 0.583, "formation_energy_eV_per_atom": -1.178, "structure_is_from": "the Materials Project"}, {"formula": "Al2Te3", "space_group": "P2_1/c", "share_of_atoms": 0.417, "formation_energy_eV_per_atom": -0.526, "structure_is_from": "the Materials Project"}], "energy_above_that_mixture_meV_per_atom": -94}, "notes_on_the_results": {"notes": ["Through its 4 Te, Al shares edges with 2 Al. That count leaves out Cs.", "Another structure of this formula, one built by analogy with a form of KAlTe₂, in space group I4/mcm, lies 21 meV per atom above the crystal.", "The relaxed crystal is itself among the listed phases, one from Alexandria.", "No moments survive from a start with parallel spins.", "The band gap is indirect, from a point near k = (0, 0.42, 0) to a point near k = (0.38, 0, 0.31). The least direct gap lies at a point near k = (0.33, 0.03, 0.39). Here k is in the reciprocal axes of the conventional cell."], "on_the_method": {"known_error": "On compounds with a large volume per atom in our tests, it missed measured formation enthalpies by 0.06 eV per atom and volumes by 1.7% on average. Its competing phases and elements may have used any of our builds. Put on one zero, their energies agreed within 0.13 meV per atom in nine of ten, but about one magnetic run in fifty ended in another state."}}, "run_times": {"relaxation_and_ground_state": ["The learned potential PET-MAD, first guess at the structure, which DFT may not use (8 atoms): 15 s on 4 vCPUs (AMD EPYC).", "r²SCAN+rVV10 single point, 2 runs (8 atoms): 6 s (3×3×3 k-mesh) and 8 s (36 k-points, spin-polarised) on 4 vCPUs (AMD EPYC).", "r²SCAN+rVV10 relaxation, 2 runs (8 atoms): 6 s (36 k-points, 7 steps) and 22 s (120 k-points, 4 steps) on 16 vCPUs.", "r²SCAN+rVV10 single point with band energies (8 atoms, 36 k-points, bands at 71 k-points): 7 s on 16 vCPUs (Intel Xeon).", "r²SCAN+rVV10 single point with band energies, 3 runs (8 atoms, 36 k-points): from 6 s (bands at 15 k-points) to 10 s (bands at 35 k-points) on 4 vCPUs (AMD EPYC), summing to 25 s.", "r²SCAN+rVV10+SOC single point with band energies (8 atoms, 3×3×3 k-mesh, bands at 14 k-points): 4 s on 16 vCPUs (AMD EPYC).", "Together these used 14 vCPU-minutes."]}}